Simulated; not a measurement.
{"formula": "Ba2V2O5", "space_group": "P4/mmm", "property": "magnetocrystalline anisotropy and orbital moments", "method": {"name": "r²SCAN with spin–orbit coupling, by second variation with a local stand-in for r²SCAN's exchange–correlation kernel in the spins' response", "program": "dft", "known_error": "On 20 ferromagnetic metals in our tests, given their measured structures and orders, it had the measured easy direction for 15 and the anisotropy constant within a factor of two for 10, but another order can reverse its sign."}, "notes": ["The finest k-mesh has 3,456 points, with 80 empty bands and a smearing of 0.1 eV.", "In the calculated order, spins are opposed in all of the V–V pairs at 3.89 Å and in none at 3.96 Å. The real crystal's pattern can be another.", "An element's sites are numbered as they come in the structure.", "The remaining notes are on the crystal's structure and ground state.", "r²SCAN+U can choose the wrong magnetic order, or give one to a crystal that really has none."], "caution": "The crystal's structure or ground state is in some doubt; see the notes after the results.", "structure": {"cell": {"a": 3.963, "c": 8.208}, "sites": [["Ba", "1a", 0, 0, 0], ["Ba", "1b", 0, 0, 0.5], ["V", "2h", 0.5, 0.5, 0.2369], ["O", "1c", 0.5, 0.5, 0], ["O", "4i", 0, 0.5, 0.2685]], "relaxed_in": "r²SCAN+U (U = 1 eV on V)", "starting_structure": "a calculated one from the Materials Project"}, "values": {"anisotropy_constant_MJ_per_m3": null}, "ground_state": {"method": "r²SCAN+U", "program": "dft", "energy_above_hull_meV_per_atom": 105, "magnetic_order": "antiferromagnetic"}, "notes_on_the_results": {"notes": ["None of the figures below is given as a value, since it is an oxide or a halide that comes out as a metal, which is often false and then spoils the anisotropy.", "Spin–orbit coupling is added to the collinear state by second variation. In r²SCAN the spin moments within atomic spheres are V ±1.34, O2 ±0.05 μB. This calculation leaves out the U, so its moments and gap differ from the ground state's.", "The spins come out lying in the plane at right angles to c. Along c they cost 0.0004 meV per magnetic atom more, so K = −0.001 MJ/m³, to within about 0.048 from the k-points and their smearing.", "Orbital moments within atomic spheres, in second variation, with the spins along c and then along a, and positive where parallel to the atom's spin: V −0.021 and −0.035 μB.", "The remaining notes are on the crystal's structure and ground state.", "Another structure of this formula, one from the Materials Project in space group Cmme, lies 10 meV per atom below the crystal.", "The lowest calculated mixture of competing phases rests on the fitted energy of V, with which that metal's compounds are usually off by 0.1 eV for each of its atoms, and seldom by over 0.3. Alloys and other metal-rich compounds of V are left out in r²SCAN+U, and one of them might lower the mixture.", "The crystal comes out as a metal with its U, which suits insulators: a U favours moments, and an order of charges or orbitals that would open a gap can be missed."]}, "run_times": {"this_property": ["r²SCAN single point with force-theorem magnetic anisotropy (9 atoms, 432 k-points, spin-polarised): 2.0 min on 4 vCPUs (AMD EPYC).", "r²SCAN single point with force-theorem magnetic anisotropy (9 atoms, 432 k-points, 3,456-point k-mesh for the non-self-consistent bands, spin-polarised): 95 s on 16 vCPUs (AMD EPYC).", "pymatgen, Ewald sums of magnetic dipoles: 1 s on 4 vCPUs (AMD EPYC).", "Together these used 33 vCPU-minutes."]}}